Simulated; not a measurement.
{"formula": "Hf3Cu4Ge2", "space_group": "P-62m", "property": "electron–phonon coupling and superconductivity", "method": {"name": "Harmonic phonons and their coupling to the electrons by linear response in PBEsol, with spin–orbit coupling, and then the isotropic Eliashberg equations, with an assumed μ* of 0.13, the conventional value (arXiv:cond-mat/9604124), which we take at the phonons' root mean square energy", "program": "dft", "known_error": "In our tests on 11 heavy superconductors it gave 0.4 to 3.4 times the measured transition temperatures, and typically 0.8 times."}, "notes": ["The mesh of phonons stands for a supercell 12 Å wide. The electrons' smearing of 0.4 eV, with which the phonons were calculated, can hide a weak charge-density wave. For the sums over the Fermi surface, the phonons and their coupling were interpolated onto a much denser mesh.", "A transition temperature of zero means that none was found down to 0.1 K.", "It's in PBEsol since we don't run r²SCAN's linear response with spin–orbit coupling."], "caution": "Some of these results are doubtful; see the notes after them.", "values": {"electron_phonon_coupling_lambda": 0.3, "lambda_by_the_element_that_moves": {"Hf": 0.14, "Cu": 0.11, "Ge": 0.04}, "three_lowest_branches_share_of_lambda_percent": 20, "most_strongly_coupled_share_of_the_zone_that_gives_half_of_lambda_percent": 20, "superconducting_temperature_K": 0.0, "superconducting_temperature_at_other_mu_star_K": {"0.10": 0, "0.16": 0}, "superconducting_temperature_anisotropic_K": 0.0, "sommerfeld_coefficient_with_phonon_enhancement_mJ_per_K2_per_mol_of_formula_units": 11, "states_of_both_spins_at_fermi_level_per_eV_per_atom": 0.39, "plasma_energy_eV": 2.3, "root_mean_square_fermi_speed_1e6_m_per_s": 0.28, "coupling_weighted_logarithmic_mean_phonon_energy_meV": 14, "coupling_weighted_root_mean_square_phonon_energy_meV": 17, "lambda_times_mean_square_phonon_energy_meV2": 86, "phonon_energy_below_which_half_of_lambda_lies_meV": 15, "highest_phonon_energy_meV": 33}, "structure": {"cell": {"a": 6.338, "c": 3.981}, "sites": [["Hf", "3f", 0.4102, 0, 0], ["Cu", "1a", 0, 0, 0], ["Cu", "3g", 0.7607, 0, 0.5], ["Ge", "2d", "1/3", "2/3", 0.5]], "relaxed_in": "r²SCAN", "starting_structure": "a calculated one from the Materials Project"}, "ground_state": {"method": "r²SCAN", "program": "dft", "energy_above_hull_meV_per_atom": 0, "magnetic_order": "none"}, "notes_on_the_results": {"notes": ["The values aren't for the structure given, but for the one to which it relaxes again in PBEsol without spin–orbit coupling, where its volume is 1.7% smaller.", "The density of states is averaged over much less than 0.1 eV, and a mean over that range differs from it.", "With an eighth of the points on the mesh for the Fermi surface, λ comes out within 1%. The density of states on the mesh for the Fermi surface is 5% above the converged one, so λ is probably about as much too high. The figure that is given for the states at the Fermi level is the converged one, and not the mesh's. The phonons' own mesh wasn't refined. At q = (0, 0, 0.5) and q = (0.5, 0, 0.5) in the reciprocal axes of the cell that is given, where a distortion would double the primitive cell, the phonons are merely interpolated, so an instability there could be missed."]}, "run_times": {"this_property": ["PBEsol single point, 2 runs (9 atoms): 7 s (96 k-points) and 19 s (832 k-points) on 4 vCPUs (AMD EPYC).", "PBEsol relaxation (9 atoms, 360 k-points, 5 steps): 23 s on 4 vCPUs (AMD EPYC).", "PBEsol+SOC DFPT electron–phonon coupling with its ground state, Boltzmann resistivity and Eliashberg equations (9 atoms, 324 k-points, 12-point q-mesh, 6,144-point fine k- and q-mesh): 44 min on 60 vCPUs (Intel Xeon).", "Together these used 44 vCPU-hours."]}}